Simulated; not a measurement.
{"formula": "Fr2YbAgBr6", "space_group": "Fm-3m", "property": "refractive index and optical absorption", "method": {"name": "r²SCAN+rVV10 by independent particles, moved to HSE06's gap, without excitons, local fields, phonons or spin–orbit coupling", "program": "dft"}, "notes": ["The remaining notes are on the crystal's structure and ground state.", "Nearly all the compounds of Fr from which the hull is built are copies of like elements' compounds, so a missing competing phase is likelier than usual.", "r²SCAN binds trivalent Yb too weakly, by about 0.6 eV for each Yb atom beyond its usual error, and divalent YbCl₂ by 0.4, in our tests against measurement. It also puts Yb's filled 4f levels too high, which narrows the gap of a compound of divalent Yb or closes it.", "Beside the open 4f shell of trivalent Ce, Eu or Yb, the gap in r²SCAN+rVV10 usually opens at the 4f levels, and was 4 to 8 times too narrow in our tests on five oxides.", "r²SCAN+rVV10 can choose the wrong magnetic order, or give one to a crystal that really has none."], "caution": "Some of these results are doubtful; see the notes after them.", "structure": {"cell": {"a": 11.113}, "sites": [["Fr", "8c", 0.25, 0.25, 0.25], ["Ag", "4a", 0, 0, 0], ["Yb", "4b", 0.5, 0.5, 0.5], ["Br", "24e", 0.2521, 0, 0]], "relaxed_in": "r²SCAN+rVV10", "starting_structure": "a guess, made by putting other elements into another crystal's structure, with its cell estimated from like compounds, by learned potentials and a fit to DFT's volumes"}, "values": {"refractive_index_at_589_nm": null, "onset_of_direct_absorption_at_1_per_μm_eV": null}, "ground_state": {"method": "r²SCAN+rVV10", "program": "dft", "energy_above_hull_meV_per_atom": 0, "magnetic_order": "antiferromagnetic"}, "notes_on_the_results": {"notes": ["The unshifted direct gap is under 0.15 eV. The dipoles grow as one over that gap, and a shift doesn't shrink them, so the absorption near the edge can be far too high. So none of the figures in these notes is given as a value.", "Optical spectrum by independent particles, in the DFT code with r²SCAN+rVV10, without excitons, local fields, phonons or spin–orbit coupling. Every transition is moved up by 1.96 eV, which makes the least direct gap 2.04 eV, as in HSE06. That is also its band gap, to within 0.02 eV.", "The transition across r²SCAN+rVV10's least direct gap is forbidden or nearly so: its Kane energy 2|p|²/m is under 0.01 eV. No transition at that point up to 3.0 eV higher has a mean Kane energy of 1 eV.", "Averaged over polarisations, absorption reaches 1 per μm (10⁴ cm⁻¹) at 2.05 eV, which is 0.01 eV above the band gap of 2.03 eV, and 10 per μm at 2.20 eV. At 589 nm (2.10 eV) it is 3.8 per μm.", "The polarisations' onsets lie close together: their spread, from where one reaches 1 per μm to where all do, is 0.04 eV.", "Up to 9 eV, the mean ε₂, smoothed by 0.1 eV, has 5 peaks, of which the lowest in energy and the most prominent are 10 at 2.4 eV, 0.16 at 4.7 eV, 2.1 at 7.2 eV and 4.8 at 8.1 eV.", "With the ions held, the mean permittivity is 4.45 in the static limit, for a long-wave index of 2.11 and a birefringence of 0.080. At 589 nm the mean refractive index is 3.07, with a birefringence of 0.172. That photon's energy lies above the direct gap, so the index there is the real part of a complex one, and can change fast with the wavelength. The mean index doesn't rise from 656 nm to 486, where it is 2.57 and 1.57, so it has no Abbe number.", "Sunlight (AM1.5G) offers 13.9 mA/cm² above the band gap of 2.03 eV, of which a film 500 nm thick on a mirror, with no reflection at its front, absorbs 13.3. With only the radiative loss of a perfect absorber with that gap, the film's efficiency would be 21.2%.", "The shift exceeds the gap that it corrects, so the strength of the absorption near the edge is uncertain. In a magnet one shift for all transitions is crude, and those within an ion's own shell, which colour many such crystals, are missing. Its magnetic order, with its orbitals, has less symmetry than the given structure, and so adds to any difference between polarisations. Domains, or warmth, would average that part out. r²SCAN+rVV10 misplaces the f levels of Yb, so the transitions from or to them are unreliable.", "The order of its spins splits polarisations that the given structure makes alike, so the spread of the onsets is unsure, and the birefringence may owe something to that order.", "The remaining notes are on the crystal's structure and ground state.", "In its magnetic order, a distortion strains the crystal by up to 0.5% and shifts atoms by up to 0.02 Å, which is averaged out in the structure that is given."], "on_the_method": {"known_error": "Our tests don't cover a spectrum that fails its checks."}}, "run_times": {"this_property": ["HSE06 single point with band energies (20 atoms, 16 k-points, bands at 3 k-points, spin-polarised): 14 min on 32 vCPUs (Intel Xeon).", "r²SCAN+rVV10 single point with independent-particle optics, 2 runs (20 atoms, 196 k-points, spin-polarised): 5.6 min (1 k-point for the optics, 37 empty bands) and 68 min (127 empty bands, k·p interpolation between the k-points) on 16 vCPUs (Intel Xeon).", "Together these used 27 vCPU-hours."]}}